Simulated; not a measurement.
{"formula": "K3Ce3PaS8", "space_group": "R-3m", "property": "magnetic ordering temperature, exchange couplings and magnons", "method": {"name": "r²SCAN linear response, with a classical Monte Carlo", "program": "The DFT code and UppASD 6.0.2", "known_error": "Our tests had too few crystals with such spins to give its error."}, "notes": ["These values belong to the calculated collinear order, which may well not be the real one, and another order would have others.", "Because of the f moments of Ce and Pa, none of the figures below is given as a value.", "The spins are turned slightly, with all the electrons free to relax, and the energy is mapped on E = −Σ J e·e over pairs of unit vectors, so a positive J favours parallel spins.", "The response is on a k-mesh of 64 points, with 162 empty bands and a smearing of 0.05 eV.", "The Curie–Weiss temperature is much rougher than an ordering temperature, and can have the wrong sign where couplings compete.", "With the same couplings, quantum spins S would have mean-field and Curie–Weiss temperatures (S + 1)/S times as large as these classical ones.", "The remaining notes are on the crystal's structure and ground state.", "Few compounds of Pa have been made, so a missing competing phase is likelier than usual.", "r²SCAN leaves the 4f electron of trivalent Ce at the Fermi level, which can make an insulator a metal. A partly filled 4f shell has several states in r²SCAN, and a calculation can end in one that is up to 0.1 eV per atom above the lowest.", "A partly filled 5f shell has several states in r²SCAN, and a calculation can end in one that is up to 0.1 eV per atom above the lowest, with another gap and another ranking of the magnetic orders.", "r²SCAN puts the filled 5f levels of protactinium too high and the empty ones too low, so the real gap may be much wider than r²SCAN's.", "With spin–orbit coupling a gap in r²SCAN+rVV10 is usually too narrow, so it needn't be nearer the real one than the gap without.", "r²SCAN+rVV10 can choose the wrong magnetic order, or give one to a crystal that really has none."], "caution": "Some of these results are doubtful; see the notes after them.", "values": {"curie_temperature_K": null}, "structure": {"cell": {"a": 8.374, "c": 21.923}, "sites": [["K", "9d", 0.5, 0, 0.5], ["Ce", "9e", 0.5, 0, 0], ["Pa", "3a", 0, 0, 0], ["S", "6c", 0, 0, 0.2637], ["S", "18h", 0.1598, 0.8402, 0.0672]], "relaxed_in": "r²SCAN+rVV10", "starting_structure": "a calculated one from the Alexandria database"}, "ground_state": {"method": "r²SCAN+rVV10", "program": "dft", "energy_above_hull_meV_per_atom": 30, "magnetic_order": "ferromagnetic", "kind_of_order_is_decided_in_this_method": false}, "notes_on_the_results": {"notes": ["In this calculation it is an insulator. Its spins are Ce 1.01 and Pa 0.97 μB, with what they induce around them. Spin–orbit coupling is left out, and the functional describes the f moments of Ce and Pa badly, so what follows may be far from the truth.", "The chief couplings in meV, each with the first atom's number of such neighbours: Ce–Ce +0.07 (4 at 4.19 Å), +0.03 (4 at 7.25 Å); Ce–Pa +0.26 (2 at 4.19 Å), +0.16 (2 at 7.25 Å); Pa–Pa −0.06 (6 at 8.37 Å).", "All of one atom's couplings add up to: Ce +1.23, Pa +2.29 meV. The model fades them out between 7 and 14 Å, and each sum is of the faded ones, though the chief couplings are given whole.", "In the model this order is stable against every small turn, so no spiral, canting or other order lies lower.", "In a classical Monte Carlo (UppASD) it orders at 4.1 K, against 6.0 K in mean field. The Curie–Weiss temperature is +5.7 K for these classical spins.", "Magnons, by UppASD's linear spin-wave theory without anisotropy: their band is 7.1 meV wide, and the stiffness D of ħω = Dq² is 8.8 meV Å², the geometric mean of three principal values that run from 1.6 to 20. That is an exchange stiffness A of 0.03 pJ/m.", "In our tests this response put near neighbours' couplings up to about 4 meV too far in favour of the order that it started from. With couplings as weak as these, that can decide whether the order is stable, and raise its temperature and its magnons' energies and speeds.", "The remaining notes are on the crystal's structure and ground state.", "The ground state's moments on protactinium are the spins alone, without the orbital moments that spin–orbit coupling brings. The real moments on protactinium, and their order, may be quite different, or they may vanish.", "The magnetic order is undecided, since the lowest states are too close to rank with confidence.", "The magnetic order is in doubt, since the runs that ranked the orders may have filled the orbitals differently."]}, "run_times": {"this_property": ["r²SCAN single point (15 atoms, 50 k-points, spin-polarised, light settings): 2.8 min on 4 vCPUs (Intel Xeon).", "r²SCAN single point with exchange couplings (15 atoms, 4×4×4 k-mesh, spin-polarised): 11 min on 16 vCPUs (Intel Xeon).", "UppASD, classical Heisenberg Monte Carlo temperature scan with the model's ground state and spin waves (4 spins and 180 couplings per cell, supercells of some thousands of spins): 29 s on 16 vCPUs (AMD EPYC).", "Together these used 3.2 vCPU-hours."]}}